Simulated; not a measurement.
{"step": "Rh(CH2CHCH2)(CO)2* → Rh(CH2CHCH2)(CO)* + CO*", "covered_by": "NH*, 6 in the cell, or 6.0 a nm²", "face": "Rh(111)", "about": "Part of a network of reactions for the thermal atomic layer deposition of Rh on itself. The slab was cut from the crystal at rev-vdW-DF2's lattice (a = 3.811 Å), and is 6.6 Å thick, with its lowest 50% of atoms held. In rev-vdW-DF2's tests of this slab with Cl, CO and an adatom, a finer k-mesh than the energies' moved an energy of adsorption by up to 0.01 eV (0.6%), a wider cell (where the site was the same) by 0.04 eV (2.1%), and more held layers by 0.06 eV (3.0%), where the percentages are of those energies' mean size. The clean slab has no moment in rev-vdW-DF2, but r²SCAN+rVV10 has a magnetic state that is 3 meV an atom lower, which isn't used.", "method": "Plane-wave PAW DFT in our DFT code. rev-vdW-DF2 made the structures and vibrations, from starts that learned potentials proposed, and r²SCAN+rVV10, optB88-vdW and RPBE are single points on those structures. optB88-vdW is close kin to rev-vdW-DF2, so their agreement shows little. RPBE has no dispersion, so it binds large fragments too weakly, to the slab and to each other. A star marks what is adsorbed. Energies are electronic, with no zero-point energy unless they say so. PET-MAD ran with D3 dispersion. The slab is Rh64, with its lowest 32 atoms held, in a cell of 1.01 nm² by 25 Å, with a dipole correction. Its k-mesh is 2×2 shifted for structures and 3×3 shifted for energies, which are extrapolated from a Gaussian smearing of 0.2 eV. Each energy had a search for lower electronic states. rev-vdW-DF2's also tested for a magnet, and the other methods have spin only where it found one. In a bond or a structure the slab's atoms are marked (s) and the layer's (l), and z is from the slab's highest atom under the layer alone. Atoms count as bonded within 1.22 times the sum of their covalent radii plus 0.1 Å, and hollows of different stacking aren't told apart. Wavenumbers are with the slab held still, so by the reduced mass the stretch of a bond to one of its atoms is too low, by up to about half where that atom is much the lighter. The layer is held still too, so the stretch of a heavy atom's bond to one of its light atoms can be several times too low. The layer's copies are spectators, and whatever the equation names is added to them. Every structure has that same count, which stay whole on the slab but are arranged anew, and its energy is taken against the layer alone, as its own search arranged it, which needn't be the lowest way. What is added can squeeze the spectators into the rest of a small cell, which can cost more than on a wide face at this coverage. Only a metal atom that is added, bare or in a complex, may bond to spectators, and not if one of its ligands is their like. Any other bond to one counts as another species, and so as another step. Whether such a layer would form, or last at a process's temperature, isn't tested here. Each reactant and product is at its lowest found, in a cell of its own with the whole layer. But Rh(CH2CHCH2)(CO)2* was sought by landing the free molecule, so a lower form may lie behind a barrier. A path may pass through such a form, and the values still count from the given one.", "the_layer_alone_in_rev-vdW-DF2": {"copies_by_their_bonds": {"N to 3 Rh": 6}}, "search": "The learned potential PET-MAD began 18 scans and 40 guesses with the bonds half made, tried tops in 64 further arrangements of the spectators, and refined the lowest. A further search put DFT's top on the clean face among the spectators. DFT tried only the lowest few paths, and a lower one may exist. Moves between sites, of the spectators too, are taken to be faster than the step.", "known_errors": ["Against 15 barriers of small molecules on Ru, Rh, Ir and NiAl, derived from measurements (three are those of functionals that match molecular beams, one of them RPBE), the mean absolute error was 0.41 eV (46% of the mean size) in rev-vdW-DF2, 0.50 (55%) in r²SCAN+rVV10, 0.35 (39%) in optB88-vdW and 0.16 (18%) in RPBE. On average rev-vdW-DF2 put the 7 from the gas 0.56 eV (77%) too low, the 5 splittings on the surface 0.29 eV (31%) too low and the 3 recombinations 0.28 eV (22%) too high. In rev-vdW-DF2, 29 differences between them of over 0.2 eV (0.87 on average) were 58% off, and 86% had the right sign. So rev-vdW-DF2 missed our pass mark (0.2 eV and 25%, with differences under 50% off and 85% right in sign). RPBE met it. Trends between faces are barely tested. No measured case had a halogen, a precursor or a large ligand, or was on Mo or a silicide.", "In all 26 whole reactions that were checked against tabulated enthalpies (of metal halides, carbonyls and RuO₄), all four methods put the way from the gaseous precursor to the film too far uphill, by a mean 1.6 to 1.9 eV a molecule (47% to 57% of the mean size). Their spread doesn't show this error, and how it's shared among the steps is unknown.", "That check is of clean faces. Among spectators only two values were checked, water's binding among O on Ru and CO's barrier to burning among O on Rh (with 0.44 of a layer, against the measured 0.5), and the mean absolute error was 0.18 eV (20% of the mean size) in rev-vdW-DF2, 0.33 (37%) in r²SCAN+rVV10, 0.18 (21%) in optB88-vdW and 0.27 (30%) in RPBE. These are too few for a pass.", "A lower arrangement may exist. A fragment that is no step's reactant has seldom had such a start.", "Of 161 random states and tops on covered faces, a search twice as long from another seed found one lower by over 0.1 eV for 29 (18%), by 1.12 eV at most, and only a higher one for 25. It found one for 1 of the 2 that had none.", "In 14 random cases with no spin in the narrower cells, VASP's r²SCAN+rVV10 gave the saddles' heights over their two ends within 0.008 eV of this program's on average (1.0% of their mean size), and 0.04 eV at worst."], "outcome": "The top is a saddle that was converged on DFT's forces, with a negative curvature along its mode. DFT relaxations from its two sides gave the structures before and after it. Those could stop at 0.05 eV/Å, so either may be a shelf and no true minimum.", "top_above_the_reactants_eV": {"covered": {"rev-vdW-DF2": 0.14, "r²SCAN+rVV10": 0.1, "optB88-vdW": 0.15, "RPBE": 0.15, "range": "0.05 eV, 37% of their mean size (0.05 eV without RPBE)"}, "clean": {"rev-vdW-DF2": 0.25, "r²SCAN+rVV10": 0.24, "optB88-vdW": 0.26, "RPBE": 0.22}}, "top_above_the_free_molecule_eV": {"covered": {"rev-vdW-DF2": -2.24, "r²SCAN+rVV10": -2.76, "optB88-vdW": -2.24, "RPBE": -0.3, "range": "2.46 eV, 131% of their mean size (0.52 eV without RPBE)", "signs": "agree"}, "clean": {"rev-vdW-DF2": -3.01, "r²SCAN+rVV10": -3.54, "optB88-vdW": -2.99, "RPBE": -1.41}}, "rise_of_the_top_from_the_clean_face_eV": {"rev-vdW-DF2": 0.77, "r²SCAN+rVV10": 0.78, "optB88-vdW": 0.75, "RPBE": 1.11, "range": "0.36 eV, 42% of their mean size (0.03 eV without RPBE)", "signs": "agree"}, "entrance": "PET-MAD pressed the molecule through the layer onto the slab and lifted it off in several ways, and DFT relaxed only the highest point of the lowest one or two, with the height of its centre held and springs that keep its bonds from stretching far, which can raise it. A point whose layer then moved by over 0.8 Å is passed over, so the easiest way in may be lower. It lay 4.3 Å from the slab, and at -0.33 eV against the free molecule in rev-vdW-DF2. So no clear barrier over the gas was seen, but the potential may hide one further in.", "rates": {"about": "By transition-state theory, at kT/h over the highest in free energy of the top and the two sides, with no tunnelling, diffusion or count of equivalent paths. Where two fragments meet, a constant is per site, and is to be multiplied by both coverages. The adsorbate's atoms vibrate harmonically on a rigid slab, with imaginary modes and those under 50 cm⁻¹ raised to that, which understates the entropy of what is loosely bound. They leave out the layer's own vibrations and the entropy of its arrangements. The products apart have no energy here, so no rise to them is counted.", "°C": [200, 300, 400], "forward": {"rev-vdW-DF2_zero_point_change_to_the_top_eV": -0.02, "rev-vdW-DF2_prefactor_over_the_top_at_300_°C_per_s": "7.1e+12", "log10_rate_constant_per_s": {"rev-vdW-DF2": [11.6, 11.8, 12.0], "r²SCAN+rVV10": [12.0, 12.2, 12.3], "optB88-vdW": [11.5, 11.8, 12.0], "RPBE": [11.5, 11.7, 11.9], "range": [0.5, 0.5, 0.4], "range_without_RPBE": [0.5, 0.4, 0.3]}}, "from_the_gas": {"about": "Of an ideal gas that is trapped at every collision, and then either leaves or takes this step, on 15 sites a nm². It assumes a free way to where the path begins, which may be a ready hole in the layer, so the real chance may be orders of magnitude lower.", "collisions_per_site_and_s_at_10_Pa": [5700.0, 5200.0, 4800.0], "log10_chance_per_collision_if_the_way_in_is_free": {"rev-vdW-DF2": [0.0, 0.0, 0.0], "r²SCAN+rVV10": [0.0, 0.0, 0.0], "optB88-vdW": [0.0, 0.0, 0.0], "RPBE": [-2.9, -3.3, -3.6], "range": [2.9, 3.3, 3.6], "range_without_RPBE": [0.0, 0.0, 0.0]}}}, "in_rev-vdW-DF2": {"apart": {"Rh(CH2CHCH2)(CO)2*": "Rh to 3 Rh; C to 1 Rh (×2)"}, "along_the_path": {"before": {"eV_against_the_top_on_the_structures_mesh": -0.22, "parting_Rh1–C10_Å": 2.06, "bonded": "Rh to 3 Rh; C to 1 Rh (×2)"}, "top": {"eV_against_the_top_on_the_structures_mesh": 0.0, "parting_Rh1–C10_Å": 2.64, "bonded": "Rh to 3 Rh; C to 1 Rh (×2)"}, "after": {"eV_against_the_top_on_the_structures_mesh": -0.26, "parting_Rh1–C10_Å": 3.16, "bonded": "Rh to 3 Rh; C to 3 Rh; C to 1 Rh"}}, "at_the_top": {"bonds_to_the_slab_Å": {"Rh1–Rh(s)": [2.58, 2.69, 2.7], "C10–Rh(s)": [1.87], "C12–Rh(s)": [1.97]}, "own_bonds_Å": {"Rh1–C2": 2.16, "Rh1–C5": 2.13, "C2–C5": 1.42, "Rh1–C7": 2.16, "C5–C7": 1.42, "C10–O11": 1.18, "Rh1–C12": 1.98, "C12–O13": 1.19}, "bader_charge_e": -0.39, "bader_charges_e": {"Rh1": 0.34, "C2": -0.09, "C5": -0.06, "C7": -0.13, "C10": 0.84, "O11": -1.14, "C12": 0.81, "O13": -1.14}, "work_function_eV": {"the_layer_alone": 3.56, "with_it": 3.93}, "wavenumbers_cm-1": "216i 48 61 70 76 84 110 138 160 221 233 351 352 362 380 419 428 451 492 507 687 736 859 893 907 934 1002 1182 1207 1372 1447 1470 1746 1832 3000 3016 3058 3102 3109", "to_the_nearest_spectators_Å": ["H3–H(l) 2.32", "H8–H(l) 2.42", "C12–N(l) 3.07"], "structure_Å": "Rh1 0.00 0.00 2.03; C2 -1.72 0.27 3.31; H3 -2.49 -0.32 2.80; H4 -2.01 1.29 3.57; C5 -0.68 -0.35 4.03; H6 -0.12 0.21 4.79; C7 -0.17 -1.57 3.51; H8 -0.85 -2.26 3.00; H9 0.75 -2.00 3.92; C10 2.50 -0.74 1.64; O11 2.99 -0.87 2.71; C12 0.31 1.96 2.01; O13 0.45 2.74 2.89; Rh(s) 1.66 -0.53 -0.01; Rh(s) 0.25 1.80 0.04; Rh(s) -1.09 -0.51 -0.25; H(l) -3.69 -2.20 2.17; H(l) 0.28 -4.24 2.19; N(l) 2.90 3.34 1.13"}}, "run_times": ["a search for a fragment's layers with the learned potential PET-MAD (104 atoms): 1,187 s on 16 vCPUs (AMD EPYC).", "anneals by molecular dynamics, and relaxations with a learned potential, and not DFT (76 atoms): 93 s on one shared H100.", "relaxations with a learned potential, and not DFT (76 atoms): 1 s on one shared H100.", "rev-vdW-DF2 relaxation of a slab in our DFT code, 5 runs (76 atoms): 37 to 78 s each on 16 vCPUs (AMD EPYC).", "rev-vdW-DF2 single point on a slab in our DFT code, with a search for lower electronic states, 4 runs (76 to 89 atoms): 21 to 522 s each on 16 vCPUs (AMD EPYC).", "a search for a fragment's poses with the learned potential PET-MAD (77 atoms): 1,433 s on 16 vCPUs (AMD EPYC).", "a search for a step's saddles with the learned potential PET-MAD, 3 runs (77 to 89 atoms): 618 to 1,090 s each on 16 vCPUs (AMD EPYC, Intel Xeon).", "a search for a fragment's poses among spectators with the learned potential PET-MAD (89 atoms): 1,675 s on 16 vCPUs (Intel Xeon).", "rev-vdW-DF2 search for a saddle and its ends in our DFT code, with the learned potential PET-MAD choosing the steps, 3 runs (89 atoms): 448 to 1,003 s each on 16 vCPUs (AMD EPYC).", "r²SCAN+rVV10 single point on a slab in our DFT code, with a search for lower electronic states, 2 runs (76 to 89 atoms): 146 to 167 s each on 16 vCPUs (AMD EPYC).", "optB88-vdW single point on a slab in our DFT code, with a search for lower electronic states, 2 runs (76 to 89 atoms): 39 to 52 s each on 16 vCPUs (AMD EPYC).", "RPBE single point on a slab in our DFT code, with a search for lower electronic states, 2 runs (76 to 89 atoms): 48 to 175 s each on 16 vCPUs (AMD EPYC, Intel Xeon).", "rev-vdW-DF2 force constants of an adsorbate by finite differences in our DFT code, 3 runs (89 atoms): 471 to 853 s each on 16 vCPUs (AMD EPYC, Intel Xeon)."]}